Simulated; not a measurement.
{"step": "TaH3(Cp)* → TaH3* + (Cp)*", "abbreviations": {"Cp": "cyclopentadienyl, C5H5"}, "face": "ε-TaN(10-11)", "about": "Part of a network of reactions for the thermal atomic layer deposition of TaN on itself. The slab was cut from the crystal at rev-vdW-DF2's lattice (a = 5.210, c = 2.913 Å), and is 9.2 Å thick, with its lowest 58% of atoms held and N outermost. In rev-vdW-DF2 it had the lowest surface energy of 12 endings with the film's own formula, of 4 low-index faces that aren't polar, each in its smallest cell. In rev-vdW-DF2's tests of this slab with Cl, CO and an adatom, a finer k-mesh than the energies' moved an energy of adsorption by up to 0.02 eV (0.7%), a wider cell (where the site was the same) by 0.006 eV (0.3%), and more held layers by 0.03 eV (1.1%), where the percentages are of those energies' mean size. Vibrations are taken on a rigid slab, so by the reduced mass the stretch of a bond to one of its N, other than H's, can be a quarter or more too low. The film is taken to be this form of the crystal, though it may grow in another, or be amorphous.", "method": "Plane-wave PAW DFT in our DFT code. rev-vdW-DF2 made the structures and vibrations, from starts that learned potentials proposed, and r²SCAN+rVV10, optB88-vdW and RPBE are single points on those structures. optB88-vdW is close kin to rev-vdW-DF2, so their agreement shows little, and RPBE has no dispersion, so it binds large fragments too weakly. A star marks what is adsorbed. Each fragment is alone in its cell on a clean face, where a film that grows is crowded and rough. Energies are electronic, with no zero-point energy unless they say so. The slab is Ta48N48, with its lowest 56 atoms held, in a cell of 1.12 nm² by 27.5 Å, with a dipole correction. Its k-mesh is 2×2 shifted for structures and 3×3 shifted for energies, which are extrapolated from a Gaussian smearing of 0.2 eV. Each energy had a search for lower electronic states. rev-vdW-DF2's also tested for a magnet, and the other methods have spin only where it found one. Wavenumbers are with the slab held still, so by the reduced mass the stretch of a bond to one of its atoms is too low, by up to about half where that atom is much the lighter. Reactants and products are each at their lowest found, and apart, from runs that aren't among those timed here. Atoms count as bonded within 1.22 times the sum of their covalent radii plus 0.1 Å, and hollows of different stacking aren't told apart.", "search": "The learned potential PET-MAD began 32 scans, and refined the lowest, which it also tried at 24 other places. Another learned potential climbed from 32 copies of the lowest tops. DFT tried 2 of the lowest paths, and a lower one may exist. Moves between sites and conformers are taken to be faster than the step. One calculator jumped between all these structures, which is the likely cause of any warning on its trajectory's energy.", "known_errors": ["Against 15 barriers of small molecules on Ru, Rh, Ir and NiAl, derived from measurements (three are those of functionals that match molecular beams, one of them RPBE), the mean absolute error was 0.41 eV (46% of the mean size) in rev-vdW-DF2, 0.50 (55%) in r²SCAN+rVV10, 0.35 (39%) in optB88-vdW and 0.16 (18%) in RPBE. On average rev-vdW-DF2 put the 7 from the gas 0.56 eV (77%) too low, the 5 splittings on the surface 0.29 eV (31%) too low and the 3 recombinations 0.28 eV (22%) too high. In rev-vdW-DF2, 29 differences between them of over 0.2 eV (0.87 on average) were 58% off, and 86% had the right sign. So rev-vdW-DF2 missed our pass mark (0.2 eV and 25%, with differences under 50% off and 85% right in sign). RPBE met it. Trends between faces are barely tested. No measured case had a halogen, a precursor or a large ligand, or was on Mo or a silicide.", "In all 26 whole reactions that were checked against tabulated enthalpies (of metal halides, carbonyls and RuO₄), all four methods put the way from the gaseous precursor to the film too far uphill, by a mean 1.6 to 1.9 eV a molecule (47% to 57% of the mean size). Their spread doesn't show this error, and how it's shared among the steps is unknown.", "A random 162 steps were searched again on PET-MAD alone, about three times as hard and from another seed. In rev-vdW-DF2 its top was over 0.1 eV lower (about 14% of a typical barrier) in 24, and that much higher in 11. Only 10 of the lower ones were converged saddles that lead to the products, and those were at most 0.5 eV lower.", "As a test of the program alone, VASP made r²SCAN+rVV10 single points on the same structures for 1099 steps of smaller fragments without spin. Its barriers differed from our DFT code's by a mean 0.004 eV (0.6% of their mean size), and by at most 0.03."], "outcome": "The top is a saddle that was converged on DFT's forces, with a negative curvature along its mode. DFT relaxations from its two sides gave the structures before and after it. Those could stop at 0.05 eV/Å, so either may be a shelf and no true minimum. It's the highest point of a path of several stages, not all of which DFT followed.", "top_above_the_reactants_eV": {"rev-vdW-DF2": 1.83, "r²SCAN+rVV10": 1.91, "optB88-vdW": 1.77, "RPBE": 2.11, "range": "0.34 eV, 18% of their mean size (0.14 eV without RPBE)"}, "reaction_energy_eV": {"rev-vdW-DF2": 0.84, "r²SCAN+rVV10": 0.7, "optB88-vdW": 0.84, "RPBE": 1.35, "range": "0.65 eV, 70% of their mean size (0.14 eV without RPBE)", "signs": "agree"}, "rates": {"about": "By transition-state theory, at kT/h over the highest in free energy of the top and the two sides, with no tunnelling, diffusion or count of equivalent paths. Where two fragments meet, a constant is per site, and is to be multiplied by both coverages. The adsorbate's atoms vibrate harmonically on a rigid slab, with imaginary modes and those under 50 cm⁻¹ raised to that, which understates the entropy of what is loosely bound.", "°C": [200, 300, 400], "forward": {"rev-vdW-DF2_zero_point_change_to_the_top_eV": -0.13, "rev-vdW-DF2_prefactor_over_the_top_at_300_°C_per_s": "7.2e+12", "log10_rate_constant_per_s": {"rev-vdW-DF2": [-5.3, -2.1, 0.2], "r²SCAN+rVV10": [-6.2, -2.8, -0.4], "optB88-vdW": [-4.7, -1.6, 0.6], "RPBE": [-8.4, -4.6, -1.9], "range": [3.7, 3.0, 2.5], "range_without_RPBE": [1.5, 1.2, 1.0]}}, "backward": {"rev-vdW-DF2_zero_point_change_to_the_top_eV": 0.02, "rev-vdW-DF2_prefactor_over_the_top_at_300_°C_per_s": "1.8e+13", "log10_rate_constant_per_s": {"rev-vdW-DF2": [2.5, 4.4, 5.7], "r²SCAN+rVV10": [0.2, 2.4, 4.1], "optB88-vdW": [3.1, 4.9, 6.1], "RPBE": [4.9, 6.4, 7.4], "range": [4.7, 4.0, 3.3], "range_without_RPBE": [2.9, 2.5, 2.0]}}}, "in_rev-vdW-DF2": {"apart": {"TaH3(Cp)*": "Ta to 2 N and 4 Ta; H to 1 Ta (×2); H to 2 Ta", "TaH3*": "Ta to 2 N and 4 Ta; H to 1 Ta (×2)", "(Cp)*": "C to 1 Ta (×2); C to 2 Ta; C to 3 Ta"}, "along_the_path": {"before": {"eV_against_the_top_on_the_structures_mesh": -0.53, "parting_Ta1–C8_Å": 2.38, "bonded": "Ta to 2 N and 4 Ta; C to 1 Ta; H to 2 Ta; H to 1 Ta (×2)"}, "top": {"eV_against_the_top_on_the_structures_mesh": 0.0, "parting_Ta1–C8_Å": 3.28, "bonded": "Ta to 2 N and 4 Ta; C to 1 Ta (×3); H to 2 Ta; H to 1 Ta (×2)"}, "after": {"eV_against_the_top_on_the_structures_mesh": -0.4, "parting_Ta1–C8_Å": 4.12, "bonded": "Ta to 2 N and 4 Ta; C to 1 Ta (×5); H to 2 Ta; H to 1 Ta (×2)"}}, "at_the_top": {"bonds_to_the_slab_Å": {"Ta1–N(s)": [2.02, 2.02], "Ta1–Ta(s)": [2.77, 2.89, 3.14, 3.2], "C2–Ta(s)": [2.35], "C4–Ta(s)": [2.6], "C10–Ta(s)": [2.76], "H12–Ta(s)": [2.03, 2.25], "H13–Ta(s)": [2.04], "H14–Ta(s)": [1.95]}, "own_bonds_Å": {"C2–C4": 1.44, "C4–C6": 1.43, "C6–C8": 1.4, "C2–C10": 1.43, "C8–C10": 1.43, "Ta1–H12": 1.98, "Ta1–H13": 1.93, "Ta1–H14": 1.91}, "bader_charge_e": -0.41, "bader_charges_e": {"Ta1": 1.6, "C2": -0.27, "C4": -0.21, "C6": -0.04, "C8": -0.08, "C10": -0.12}, "work_function_eV": {"clean": 4.28, "with_it": 3.94}, "d_band_centre_of_the_bonded_atoms_when_clean_eV": 0.92, "largest_move_of_a_slab_atom_Å": 0.17, "wavenumbers_cm-1": "42i 53 80 103 141 150 176 189 284 539 574 588 629 680 711 752 773 803 812 825 865 976 982 990 1029 1043 1052 1097 1148 1235 1254 1320 1329 1371 1374 1390 1426 3025 3082 3108 3121 3136", "structure_Å": "Ta1 0.00 0.00 0.92; C2 -3.74 -3.03 1.68; H3 -4.76 -3.36 1.49; C4 -2.56 -3.85 1.72; H5 -2.53 -4.93 1.57; C6 -1.55 -3.11 2.41; H7 -0.54 -3.47 2.62; C8 -2.05 -1.84 2.71; H9 -1.52 -1.05 3.25; C10 -3.38 -1.75 2.21; H11 -4.06 -0.91 2.34; H12 1.29 -1.47 0.63; H13 0.13 1.91 1.13; H14 1.83 0.36 1.31; Ta(s) -1.62 0.12 -1.31; Ta(s) 0.33 2.72 -0.73; Ta(s) 0.42 -2.54 -0.87; N(s) 0.46 0.67 -0.93; Ta(s) 2.52 0.05 -0.49; N(s) -1.09 -1.44 0.02; Ta(s) -2.86 -2.41 -0.41"}}, "run_times": ["a search for a fragment's poses with the learned potential PET-MAD (110 atoms): 628 s on 16 vCPUs (AMD EPYC).", "a search for a step's saddles with the learned potential PET-MAD (110 atoms): 4,505 s on 16 vCPUs (Intel Xeon).", "rev-vdW-DF2 search for a saddle and its ends in our DFT code, with the learned potential PET-MAD choosing the steps (110 atoms): 2,360 s on 16 vCPUs (AMD EPYC).", "rev-vdW-DF2 relaxation of a slab in our DFT code (96 atoms): 72 s on 16 vCPUs (AMD EPYC).", "rev-vdW-DF2 single point on a slab in our DFT code, with a search for lower electronic states, 3 runs (96 to 110 atoms): 88 to 699 s each on 16 vCPUs (AMD EPYC, Intel Xeon).", "r²SCAN+rVV10 single point on a slab in our DFT code, with a search for lower electronic states, 2 runs (96 to 110 atoms): 280 to 397 s each on 16 vCPUs (AMD EPYC, Intel Xeon).", "optB88-vdW single point on a slab in our DFT code, with a search for lower electronic states, 2 runs (96 to 110 atoms): 127 to 164 s each on 16 vCPUs (Intel Xeon).", "RPBE single point on a slab in our DFT code, with a search for lower electronic states, 2 runs (96 to 110 atoms): 84 to 103 s each on 16 vCPUs (AMD EPYC, Intel Xeon).", "searches for saddles and their ends with a learned potential, and not DFT (110 atoms): 36 s on one shared H100.", "rev-vdW-DF2 force constants of an adsorbate by finite differences in our DFT code, 3 runs (110 atoms): 1,052 to 1,534 s each on 16 vCPUs (AMD EPYC, Intel Xeon)."]}